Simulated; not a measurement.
{"fragment": "H", "formula": "H", "covered_by": "F*, 16 in the cell, or 14.6 a nm²", "face": "Ir(211)", "about": "Part of a network of reactions for the thermal atomic layer deposition of Ir on itself. The slab was cut from the crystal at rev-vdW-DF2's lattice (a = 3.859 Å), and is 8.5 Å thick, with its lowest 50% of atoms held. It has (111) terraces three atoms wide, between (100) steps. In rev-vdW-DF2's tests of this slab with Cl, CO and an adatom, a finer k-mesh than the energies' moved an energy of adsorption by up to 0.008 eV (0.4%), a wider cell (where the site was the same) by 0.009 eV (0.5%), and more held layers by 0.02 eV (1.2%), where the percentages are of those energies' mean size.", "method": "Plane-wave PAW DFT in our DFT code. rev-vdW-DF2 made the structures and vibrations, from starts that learned potentials proposed, and r²SCAN+rVV10, optB88-vdW and RPBE are single points on those structures. optB88-vdW is close kin to rev-vdW-DF2, so their agreement shows little. RPBE has no dispersion, so it binds large fragments too weakly, to the slab and to each other. A star marks what is adsorbed. Energies are electronic, with no zero-point energy unless they say so. PET-MAD ran with D3 dispersion. The slab is Ir72, with its lowest 36 atoms held, in a cell of 1.09 nm² by 22.5 Å, with a dipole correction. Its k-mesh is 2×2 shifted for structures and 3×3 shifted for energies, which are extrapolated from a Gaussian smearing of 0.2 eV. Each energy had a search for lower electronic states. rev-vdW-DF2's also tested for a magnet, and the other methods have spin only where it found one. In a bond or a structure the slab's atoms are marked (s) and the layer's (l), and z is from the slab's highest atom under the layer alone. Atoms count as bonded within 1.22 times the sum of their covalent radii plus 0.1 Å, and hollows of different stacking aren't told apart. Wavenumbers are with the slab held still, so by the reduced mass the stretch of a bond to one of its atoms is too low, by up to about half where that atom is much the lighter. The layer is held still too, so the stretch of a heavy atom's bond to one of its light atoms can be several times too low. The layer's copies are spectators, and whatever the equation names is added to them. Every structure has that same count, which stay whole on the slab but are arranged anew, and its energy is taken against the layer alone, as its own search arranged it, which needn't be the lowest way. What is added can squeeze the spectators into the rest of a small cell, which can cost more than on a wide face at this coverage. Only a metal atom that is added, bare or in a complex, may bond to spectators, and not if one of its ligands is their like. Any other bond to one counts as another species, and so as another step. Whether such a layer would form, or last at a process's temperature, isn't tested here.", "the_layer_alone_in_rev-vdW-DF2": {"copies_by_their_bonds": {"F to 2 Ir": 10, "F to 1 Ir": 6}}, "known_errors": ["Against 9 binding energies of H, O and small molecules on Ru, Rh and Ir, derived from measurements, the mean absolute error was 0.33 eV (29% of the mean size) in rev-vdW-DF2, 0.49 (43%) in r²SCAN+rVV10, 0.33 (29%) in optB88-vdW and 0.29 (25%) in RPBE. In rev-vdW-DF2, all of them were too strong. RPBE's error is mostly that of NH₃ and two alkanes, which it binds too weakly or not at all. In rev-vdW-DF2, 7 differences between them of over 0.2 eV (0.61 on average) were 25% off, and 100% had the right sign. So rev-vdW-DF2 missed our pass mark (0.2 eV and 25%, with differences under 50% off and 85% right in sign). Trends between faces are barely tested. No measured case had a halogen, a precursor or a large ligand, or was on Mo or a compound.", "That check is of clean faces. Among spectators only two values were checked, water's binding among O on Ru and CO's barrier to burning among O on Rh (with 0.44 of a layer, against the measured 0.5), and the mean absolute error was 0.18 eV (20% of the mean size) in rev-vdW-DF2, 0.33 (37%) in r²SCAN+rVV10, 0.18 (21%) in optB88-vdW and 0.27 (30%) in RPBE. These are too few for a pass.", "A lower arrangement may exist. A fragment that is no step's reactant has seldom had such a start.", "Of 161 random states and tops on covered faces, a search twice as long from another seed found one lower by over 0.1 eV for 29 (18%), by 1.12 eV at most, and only a higher one for 25. It found one for 1 of the 2 that had none.", "In 14 random cases with no spin in the narrower cells, VASP's r²SCAN+rVV10 gave the saddles' heights over their two ends within 0.008 eV of this program's on average (1.0% of their mean size), and 0.04 eV at worst."], "search": "The learned potential PET-MAD relaxed 68 starts, and then 32 changes to the lowest. Some were set aside, as it bonded to a spectator (10 starts); a spectator rose out of contact with the slab (3 starts). Another learned potential relaxed the lowest again. DFT relaxed 5 of the proposed structures. The given state is from one that was taken from the path of a step.", "reaction": "0.5 H2(g) → H*", "its_energy_eV": {"covered": {"rev-vdW-DF2": -0.35, "r²SCAN+rVV10": -0.45, "optB88-vdW": -0.31, "RPBE": -0.12, "range": "0.33 eV, 107% of their mean size (0.14 eV without RPBE)", "signs": "agree"}, "clean": {"rev-vdW-DF2": -0.77, "r²SCAN+rVV10": -0.91, "optB88-vdW": -0.71, "RPBE": -0.65}}, "rise_from_the_clean_face_eV": {"rev-vdW-DF2": 0.42, "r²SCAN+rVV10": 0.47, "optB88-vdW": 0.41, "RPBE": 0.53, "range": "0.12 eV, 26% of their mean size (0.06 eV without RPBE)", "signs": "agree"}, "in_rev-vdW-DF2": {"bonded": "H to 1 Ir", "bonded_on_the_clean_face": "H to 2 Ir", "bonds_to_the_slab_Å": {"H1–Ir(s)": [1.6]}, "bader_charge_e": 0.05, "work_function_eV": {"the_layer_alone": 8.42, "with_it": 8.39}, "wavenumbers_cm-1": "488 548 2138", "to_the_nearest_spectators_Å": ["H1–F(l) 2.41", "H1–F(l) 2.63", "H1–F(l) 2.80"], "structure_Å": "H1 0.00 0.00 0.66; Ir(s) 0.36 0.41 -0.84; F(l) -0.22 -2.40 0.58; F(l) -2.07 1.59 1.01; F(l) 2.16 -1.73 1.02"}, "run_times": ["a search for a fragment's layers with the learned potential PET-MAD (98 atoms): 3,313 s on 16 vCPUs (AMD EPYC).", "anneals by molecular dynamics, and relaxations with a learned potential, and not DFT (88 atoms): 56 s on one shared H100.", "relaxations with a learned potential, and not DFT, 2 runs (88 to 89 atoms): 1 s each on one shared H100.", "rev-vdW-DF2 relaxation of a slab in our DFT code, 10 runs (88 to 89 atoms): 64 to 267 s each on 16 vCPUs (AMD EPYC, Intel Xeon).", "rev-vdW-DF2 single point on a slab in our DFT code, with a search for lower electronic states, 6 runs (88 to 89 atoms): 28 to 869 s each on 16 vCPUs (AMD EPYC, Intel Xeon).", "a search for a fragment's poses with the learned potential PET-MAD (73 atoms): 38 s on 16 vCPUs (AMD EPYC).", "a search for a fragment's poses among spectators with the learned potential PET-MAD (89 atoms): 437 s on 16 vCPUs (Intel Xeon).", "r²SCAN+rVV10 single point on a slab in our DFT code, with a search for lower electronic states, 3 runs (88 to 89 atoms): 229 to 460 s each on 16 vCPUs (AMD EPYC, Intel Xeon).", "optB88-vdW single point on a slab in our DFT code, with a search for lower electronic states, 3 runs (88 to 89 atoms): 50 to 164 s each on 16 vCPUs (AMD EPYC, Intel Xeon).", "RPBE single point on a slab in our DFT code, with a search for lower electronic states, 3 runs (88 to 89 atoms): 44 to 144 s each on 16 vCPUs (AMD EPYC, Intel Xeon).", "rev-vdW-DF2 force constants of an adsorbate by finite differences in our DFT code (89 atoms): 219 s on 16 vCPUs (Intel Xeon)."]}